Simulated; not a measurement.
{"formula": "La3S4", "space_group": "I-43d", "property": "relaxed structure and ground state", "method": {"name": "optB86b-vdW", "program": "VASP 6.6.1", "in_general": "The crystal is relaxed with density functional theory in VASP, a plane-wave PAW code, using optB86b-vdW, a nonlocal van der Waals functional, with spin. DFT starts from a learned potential's guess (PET-MAD or PET-OMat) where that lies near the starting structure, and from the starting structure too where the guess goes far. A few collinear magnetic orders are tried wherever a moment survives, and the relaxation keeps the starting symmetry unless such an order lowers it. All this is at 0 K, for perfectly ordered crystals, without zero-point energy, spin–orbit coupling or a Hubbard U. VASP gives the energies, forces and stresses, and our own optimiser moves the atoms and the cell, with the stress corrected for the finite cutoff."}, "structure": {"cell": {"a": 8.682}, "sites": [["La", "12a", 0.375, 0, 0.25], ["S", "16c", 0.0757, 0.0757, 0.0757]], "relaxed_in": "optB86b-vdW", "starting_structure": "a measured one from the Crystallography Open Database", "before_relaxation": {"space_group": "I-43d", "cell": {"a": 8.73}, "sites": [["La", "12a", 0.375, 0, 0.25], ["S", "16c", 0.075, 0.075, 0.075]]}}, "values": {"volume_Å3_per_atom": 23.37, "density_g_per_cm3": 5.53, "formation_energy_eV_per_atom": -2.313, "band_gap_eV": 0.0, "magnetic_order": "none"}, "measured": ["Measured at an unlisted temperature: a = 8.730 Å (Bulletin de la Societe Chimique de France, page 30, 1969; COD 1539565). The relaxed volume is 1.6% smaller. In the measured cell, the relaxed fractional coordinates put every atom within 0.02 Å of its measured place."], "notes_on_the_results": {"notes": ["Relaxed La₃S₄: space group I-43d, 14 atoms in the primitive cell, 23.37 Å³ per atom, 5.53 g/cm³", "Neighbours: La has 8 S (4 at 2.93 and 4 at 3.08 Å). S has 6 La (3 at 2.93 and 3 at 3.08 Å).", "Formation energy: −2.313 eV per atom, from double hcp La (space group P6_3/mmc) and orthorhombic S₈ (space group Fddd).", "Magnetism: no moments. No lower state came from starting with parallel spins.", "Band gap (optB86b-vdW): none, so it is a metal. The density of states at the Fermi level, averaged over about 0.1 eV, is 0.97 per eV per atom."]}, "run_times": {"this_calculation": ["VASP, optB86b-vdW single point, 4 runs (14 atoms): from 2.1 min (6×6×6 k-mesh) to 7.3 min (3×3×3 k-mesh, spin-polarised, light settings) on 16 vCPUs (AMD EPYC), summing to 15 min.", "The learned potential PET-OMat, finite-difference Hessian to precondition DFT's relaxation (14 atoms): 7 s on 4 vCPUs (AMD EPYC).", "VASP, optB86b-vdW relaxation (14 atoms, 4×4×4 k-mesh, 4 steps): 4.8 min on 16 vCPUs (AMD EPYC).", "VASP, optB86b-vdW single point with band energies (14 atoms, 6×6×6 k-mesh, bands at 32 k-points): 8.1 min on 16 vCPUs (AMD EPYC).", "Together these used 7.3 vCPU-hours."]}}